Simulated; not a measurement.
{"formula": "YSc2Te4", "space_group": "C2/m", "property": "optical response and colour of a metal", "method": {"name": "r²SCAN+rVV10", "program": "dft", "known_error": "In our tests on 21 metals, its reflectance near 633 nm missed the measured one by 4 percentage points in the median, but by 19 to 28 in copper, TiN and AuAl₂, and in an earlier test by 38 in VN."}, "notes": ["The spectrum is that of independent particles, without local fields or spin–orbit coupling. The free electrons' damping isn't calculated, but taken as 0.1 eV. The transitions between bands are smeared by 0.1 eV, and their lifetimes, which would smooth peaks and dips, are left out.", "A reflectance is a flat surface's at normal incidence, and the colour is that of its mirror reflection in daylight. They and ε are means over polarisations. The film is free-standing and has that mean ε, and the sunlight is AM1.5G. The sphere is far smaller than the wavelength, and a value for a range is a mean over photon energy.", "The lowest plasmon is taken as the first energy at which ε₁ rises through zero with an ε₂ under 2, or under 5 if that zero is sharp. The strongest peak of energy loss can lie far higher. Over 8 eV ε₁ often grazes zero, so the plasmon can be many eV wide, and another zero could have counted. Its energy hasn't been tested against measurement."], "values": {"unscreened_plasma_energy_of_free_electrons_eV": 1.94, "least_unscreened_plasma_energy_over_polarisations_eV": 1.1, "polarisation_of_plasmon_and_onset": "in the direction in which the crystal conducts best", "lowest_plasmon_eV": 15.94, "interband_onset_eV": null, "reflectance_percent": {"450 nm": 32, "550 nm": 33, "633 nm": 29, "650 nm": 28}, "permittivity_at_633_nm": {"ε1": 9.9, "ε2": 3.8}, "interband_ε2": {"0.5 eV": 20, "0.75 eV": 7.4, "1 eV": 5.3, "1.25 eV": 2.7, "1.5 eV": 1.7, "2 eV": 4.0, "3 eV": 6.9, "5 eV": 7.4}, "colour_CIELAB": {"L*": 63, "a*": -5, "b*": 0, "C*": 5}, "sunlight_absorbed_by_an_opaque_piece_percent": 70, "daylight_through_a_10_nm_film_percent": 50, "width_of_hyperbolic_range_eV": 0.0, "absorption_of_a_small_sphere_in_water_um2_per_um3": {"400 to 700 nm": 8.9, "700 to 1350 nm": 5.7}, "mean_interband_ε2_from_800_to_2500_nm": 6.1}, "structure": {"cell": {"a": 15.739, "b": 4.182, "c": 7.232, "beta": 116.53}, "sites": [["Y", "2a", 0, 0, 0], ["Sc", "4i", 0.2538, 0, 0.2726], ["Te", "4i", 0.1247, 0, 0.464], ["Te", "4i", 0.3639, 0, 0.0289]], "relaxed_in": "r²SCAN+rVV10", "starting_structure": "a calculated one from the Alexandria database"}, "ground_state": {"method": "r²SCAN+rVV10", "program": "dft", "energy_above_hull_meV_per_atom": 27, "magnetic_order": "none"}, "notes_on_the_results": {"notes": ["The free electrons' plasma energy is 1.94 eV (2.5 along b, 1.9 along c and 1.1 perpendicular to the bc plane). The plasmon is given for light polarised in the direction in which the crystal conducts best. That polarisation's ε₁ first rises through zero at 0.67 eV, but with an ε₂ of 9.0 that is too damped to count as a plasmon. The lowest zero that is sharp, or has little loss, is the plasmon at 15.94 eV.", "Up to 8 eV, the mean ε₂ of the transitions between bands has local peaks of 19 at 0.4 eV and 10 at 3.8 eV. For light polarised in the direction in which the crystal conducts best, the ε₂ of the transitions between bands is already over 1 at 0.3 eV, the lowest energy that is looked at, so no onset is given. A clear window, in which it stays under 1 just above the plasmon, is looked for only where the plasmon lies under 5 eV.", "At 633 nm, depending on the polarisation, the reflectance runs from 27 to 32%, a contrast of 5 points.", "Between 0.5 and 5 eV, a small sphere of it in water absorbs with its most prominent peak at 0.92 eV, where its cross-section for each volume is 10 μm² per μm³ and ε is −1.2 + 4.9i for the polarisation that absorbs most. By 5 eV that cross-section has risen further, to 49. The sphere's plasmon needs ε₁ near −3.5 and a small ε₂.", "From 6.50 eV to 7.19 eV, ε₁ is negative for one polarisation and positive for another, and that is the widest of several such stretches. But to count as hyperbolic it has to be larger in size than ε₂ in both, and no such range is 0.05 eV wide. Within that stretch it comes nearest at 6.76 eV, where ε is −0.42 + 6.0i along b and 0.91 + 5.4i nearly perpendicular to the ab plane."]}, "run_times": {"this_property": ["r²SCAN+rVV10 single point with independent-particle optics (7 atoms, 288 k-points, 144-point k-mesh for the optics, 122 bands, k·p interpolation between the k-points): 30 s on 16 vCPUs (AMD EPYC)."]}}